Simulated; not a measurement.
{"formula": "FeTaO4", "space_group": "Cmmm", "property": "magnetic ordering temperature, exchange couplings and magnons", "method": {"name": "r²SCAN+U (U = 2.5 eV on Fe) fit to collinear orders' energies, with a classical Monte Carlo", "program": "The DFT code and UppASD 6.0.2", "known_error": "On oxides and fluorides with a U it was mostly too low, and came within a quarter of the measured ordering temperature for 7 of 9 in our first test but only 1 of 11 in a second, where it gave 0.1 to 2 times the measured one, and it was far too high for a ferromagnetic iodide."}, "notes": ["The couplings are from the energies of collinear orders, with the relaxed crystal held. 26 runs were made, in cells of up to 24 atoms. The k-meshes have 32 to 72 points.", "The magnons are from linear spin-wave theory without anisotropy.", "The Curie–Weiss temperature is much rougher than an ordering temperature, and can have the wrong sign where couplings compete.", "A coupling's neighbours are the number of such pairs that an atom of its first site has, on average.", "With the same couplings, quantum spins S would have mean-field and Curie–Weiss temperatures (S + 1)/S times as large as these classical ones.", "With a U the couplings and magnons may still be too strong. Classical spins order too low, which can hide that in the temperature.", "The values leave out spin–orbit coupling.", "The remaining notes are on the crystal's structure and ground state.", "In our tests on oxides, the gap in r²SCAN with a U missed measured ones by 0.5 eV on average, and was about as often too wide as too narrow.", "r²SCAN+U can choose the wrong magnetic order, or give one to a crystal that really has none."], "values": {"neel_temperature_K": 64, "mean_field_temperature_K": 82, "curie_weiss_temperature_K": -65, "model_keeps_the_order": true, "magnon_bandwidth_meV": 11, "fastest_magnon_speed_km_per_s": 5.8, "slowest_magnon_speed_km_per_s": 2.9, "mean_spins_with_what_they_induce_μB": {"Fe": 5.0}, "chief_couplings": [{"pair": "Fe–Fe", "distance_Å": 3.06, "neighbours": 2, "spins": "parallel", "J_meV": 2.35}, {"pair": "Fe–Fe", "distance_Å": 4.68, "neighbours": 4, "spins": "half opposed", "J_meV": -0.16}, {"pair": "Fe–Fe", "distance_Å": 5.59, "neighbours": 8, "spins": "half opposed", "J_meV": -0.37}, {"pair": "Fe–Fe", "distance_Å": 6.11, "neighbours": 2, "spins": "parallel", "J_meV": -0.34}, {"pair": "Fe–Fe", "distance_Å": 6.54, "neighbours": 2, "spins": "opposed", "J_meV": 0.63}, {"pair": "Fe–Fe", "distance_Å": 6.71, "neighbours": 2, "spins": "opposed", "J_meV": -3.75}, {"pair": "Fe–Fe", "distance_Å": 7.22, "neighbours": 4, "spins": "opposed", "J_meV": -1.98}, {"pair": "Fe–Fe", "distance_Å": 7.37, "neighbours": 4, "spins": "opposed", "J_meV": -0.74}]}, "measured": ["Measured on FeTaO4 (P42/mnm): Curie-Weiss temperature -456 K.", "Measured on FeTaO4 (P42/mnm): Néel temperature 180 K."], "structure": {"cell": {"a": 6.538, "b": 6.711, "c": 3.057}, "sites": [["Fe", "2a", 0, 0, 0], ["Ta", "2c", 0.5, 0, 0.5], ["O", "4h", 0.1996, 0, 0.5], ["O", "4i", 0, 0.3081, 0]], "relaxed_in": "r²SCAN+U (U = 2.5 eV on Fe)", "starting_structure": "a calculated one from the Alexandria database"}, "ground_state": {"method": "r²SCAN+U", "program": "dft", "energy_above_hull_meV_per_atom": 33, "magnetic_order": "antiferromagnetic"}, "notes_on_the_results": {"notes": ["They are fitted to E = −Σ J e·e over pairs of unit vectors, so a positive J favours parallel spins. There are 8 couplings, out to 7.4 Å, which take in those of longer bonds. The fit misses the energies by 0.19 meV per spin, where those energies span 20 meV per spin.", "All of one atom's couplings add up to: Fe +21.1 meV. In such a sum each counts as positive where it favours this order. In the model, parallel spins lie 19 meV per spin above this order, with the structure held.", "In the model this order is stable against every small turn, so no spiral, canting or other order lies lower.", "The remaining notes are on the crystal's structure and ground state.", "The crystal lies 33 meV per atom above another structure of this formula, one from the Materials Project in space group P2/c."]}, "run_times": {"this_property": ["r²SCAN+U single point, 26 runs (spin-polarised): from 8 s (12 atoms, 72 k-points) to 30 s (24 atoms, 32 k-points) on 4 vCPUs, summing to 8.3 min.", "UppASD, classical Heisenberg Monte Carlo temperature scan with the model's ground state and spin waves (2 spins and 28 couplings per cell, supercells of some thousands of spins): 16 s on 16 vCPUs (Intel Xeon).", "Together these used 38 vCPU-minutes."]}}